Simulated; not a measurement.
{"material": "amorphous In₆₇Sn₂₈Zn₅ oxide", "family": "amorphous oxide semiconductors", "design": {"base": "In", "second": "Zn", "second_percent": 5, "third": "Sn", "third_percent": 28, "fourth": null, "fourth_percent": 0}, "nominal_atomic_percent": {"In": 25.62, "O": 61.76, "Sn": 10.71, "Zn": 1.91}, "method": "One cell of this glass, which learned potentials quenched from the melt and DFT then relaxed. One cell's values scatter about the glass's. Springs kept the hot anions from pairing. So fast a quench leaves more disorder than a real glass has, and the composition may really crystallise or unmix. VASP then calculated the cells in r²SCAN+rVV10 at one k-point, without spin. A cell counts as relaxed if no force is over 0.15 eV/Å. A learned potential proposes how the ions follow a strain or a field, and directions in which it slides are pinned. That can leave one cell's modulus a fifth too high. The moduli are Voigt's averages, an upper bound. Neighbours are counted within 1.32 times the cation's usual distance to its three nearest anions, and their means are over the cations. The mean bond length averages each kind of bond's median. The formation energy is from the elements' crystals and molecules, whose runs had their own cutoff and k-meshes, with no correction. The electrons' responses are plain r²SCAN's. The spectrum is of independent electrons on a finer mesh, with the empty bands raised by HSE06's shift. Tauc's line is fitted where α is 30,000 to 200,000 per cm, and no gap is given where it ends well below the cells' lowest transitions. The index is at 633 nm, from ε∞ in a finite field, with that spectrum's dispersion.", "check_against_measurements": {"summary": "Against measurements on dense films and bulk glasses of oxides and oxynitrides, this method's mean error, and its root-mean-square error in a change, were: density 1% low and 5% (45 cases); Young's modulus 18% low and 21% (29 cases); index 1% high and 3% (34 cases); dielectric constant κ 3% low and 37% (76 cases); Tauc gap 13% low and 23% (31 cases, and 1 with no value). Over amorphous materials of all sorts, they were 1% high and 2% for 50 bond lengths, and 1% high and 13% for 53 coordination numbers. No formation energy or thermal conductivity was compared.", "properties": {"density": {"bar": "met", "least_change_taken_as_resolved": "12%"}, "Young's modulus": {"bar": "missed, with an error in a change of 21% (23% among films), against a bar of 11% and 64% for predicting no change", "least_change_taken_as_resolved": "26%"}, "refractive index": {"bar": "missed, with an error in a change of 4.1% among films, against a bar of 3.5% and 19% for predicting no change", "least_change_taken_as_resolved": "7%"}, "dielectric constant κ": {"bar": "missed, with an error in a change of 37% (45% among films), against a bar of 15% and 90% for predicting no change", "least_change_taken_as_resolved": "57%"}, "mean bond length": {"bar": "missed, with an error in a change of 2.7% among films, against a bar of 2% and 22% for predicting no change", "least_change_taken_as_resolved": "4%"}, "mean coordination number": {"bar": "missed, with an error in a change of 13% (15% among films), against a bar of 10% and 69% for predicting no change", "least_change_taken_as_resolved": "17%"}}}, "atoms_in_the_cell": {"In": 26, "O": 63, "Sn": 11, "Zn": 2}, "density_g_per_cm3": 6.819, "youngs_modulus_gpa": 102.772, "mean_coordination": 5.59, "mean_bond_length_angstrom": 2.121, "formation_energy_ev_per_atom": -1.77, "bulk_modulus_gpa": 120.101, "shear_modulus_gpa": 37.857, "failures": [], "structure_from_the_learned_potential": {"cubic_cell_side_angstrom": 10.978, "positions_angstrom": {"In": [[10.591, 6.778, 6.216], [3.037, 3.111, 0.861], [3.69, 8.586, 0.216], [1.986, 7.34, 3.514], [7.381, 7.695, 1.28], [6.385, 8.269, 9.528], [4.034, 5.311, 9.33], [4.499, 5.941, 1.764], [4.509, 10.156, 7.36], [10.722, 10.018, 4.182], [5.328, 0.25, 0.005], [9.822, 2.825, 5.96], [1.009, 4.268, 3.383], [7.781, 8.289, 6.002], [0.623, 3.918, 9.186], [4.493, 2.421, 7.601], [7.65, 10.605, 2.182], [9.825, 7.074, 3.034], [2.608, 0.003, 2.204], [1.274, 6.216, 0.32], [6.271, 3.015, 2.041], [9.751, 1.371, 10.233], [9.701, 7.06, 9.274], [1.834, 8.105, 8.408], [7.596, 5.093, 4.191], [6.734, 1.687, 5.112]], "O": [[8.326, 5.885, 2.167], [9.642, 10.844, 8.651], [9.332, 0.349, 3.214], [0.952, 5.569, 5.029], [0.254, 7.913, 10.486], [1.274, 10.009, 5.676], [5.423, 7.315, 0.469], [8.149, 4.207, 6.038], [3.234, 1.105, 0.426], [7.257, 9.291, 7.899], [4.269, 2.714, 2.644], [0.088, 3.964, 7.175], [4.549, 4.473, 0.262], [6.725, 1.239, 1.132], [8.846, 6.767, 4.825], [1.154, 9.289, 2.616], [3.266, 0.847, 6.989], [2.944, 7.078, 9.839], [2.792, 7.2, 1.531], [0.176, 7.919, 4.476], [0.464, 6.049, 2.27], [5.698, 9.025, 5.73], [1.564, 10.196, 8.526], [9.48, 2.717, 0.892], [10.616, 0.272, 0.805], [5.957, 0.716, 7.15], [2.111, 4.518, 10.507], [2.922, 3.838, 8.087], [10.781, 8.303, 7.735], [5.649, 5.048, 3.273], [0.656, 1.928, 9.615], [6.985, 9.681, 0.281], [5.129, 1.943, 9.646], [10.293, 3.175, 3.922], [5.65, 4.121, 8.294], [6.335, 0.184, 3.799], [6.479, 6.356, 5.794], [0.261, 1.253, 6.334], [6.856, 8.686, 3.08], [7.48, 3.021, 3.674], [7.102, 4.087, 0.486], [3.45, 8.38, 7.077], [8.699, 6.733, 7.454], [4.429, 9.908, 1.785], [7.969, 7.172, 10.313], [7.812, 1.453, 9.46], [9.414, 8.713, 1.788], [1.254, 6.179, 7.683], [2.353, 3.07, 5.08], [5.183, 2.964, 5.637], [8.375, 1.394, 6.331], [3.737, 5.4, 5.83], [10.424, 5.314, 10.336], [2.015, 9.884, 0.247], [8.194, 4.272, 8.926], [4.714, 9.707, 9.533], [5.566, 6.703, 8.232], [1.051, 0.835, 3.49], [1.17, 2.937, 1.81], [3.507, 10.911, 4.171], [9.346, 9.739, 5.878], [3.969, 7.81, 4.148], [2.947, 5.124, 3.105]], "Sn": [[4.664, 7.184, 6.054], [5.087, 9.577, 3.768], [0.156, 9.352, 0.874], [10.965, 10.343, 7.232], [6.755, 3.151, 9.777], [7.823, 0.229, 7.839], [10.494, 1.809, 2.382], [1.931, 4.637, 6.523], [4.144, 3.963, 4.272], [2.072, 0.911, 5.352], [7.219, 5.294, 7.488]], "Zn": [[8.972, 4.633, 0.597], [1.908, 0.472, 9.962]]}}, "structure_relaxed_by_dft": {"cubic_cell_side_angstrom": 10.976, "positions_angstrom": {"In": [[10.587, 6.775, 6.213], [3.03, 3.113, 0.851], [3.687, 8.586, 0.217], [1.99, 7.345, 3.52], [7.383, 7.703, 1.28], [6.38, 8.26, 9.522], [4.04, 5.313, 9.326], [4.505, 5.947, 1.771], [4.489, 10.155, 7.359], [10.712, 10.011, 4.18], [5.333, 0.257, 10.976], [9.825, 2.826, 5.96], [1.006, 4.27, 3.38], [7.782, 8.286, 6.002], [0.596, 3.914, 9.191], [4.504, 2.417, 7.598], [7.651, 10.611, 2.185], [9.818, 7.069, 3.036], [2.612, 0.023, 2.2], [1.276, 6.214, 0.321], [6.271, 3.029, 2.034], [9.731, 1.367, 10.24], [9.698, 7.063, 9.274], [1.832, 8.105, 8.41], [7.593, 5.089, 4.191], [6.752, 1.698, 5.107]], "O": [[8.315, 5.888, 2.166], [9.644, 10.841, 8.656], [9.322, 0.36, 3.227], [0.95, 5.565, 5.029], [0.241, 7.918, 10.492], [1.272, 9.998, 5.672], [5.425, 7.314, 0.463], [8.153, 4.194, 6.035], [3.238, 1.107, 0.415], [7.271, 9.275, 7.906], [4.26, 2.696, 2.64], [0.1, 3.953, 7.174], [4.54, 4.484, 0.264], [6.729, 1.247, 1.134], [8.845, 6.76, 4.83], [1.166, 9.291, 2.619], [3.265, 0.856, 6.977], [2.933, 7.07, 9.845], [2.789, 7.203, 1.537], [0.177, 7.914, 4.474], [0.458, 6.048, 2.266], [5.697, 9.017, 5.735], [1.579, 10.195, 8.514], [9.48, 2.731, 0.892], [10.595, 0.276, 0.816], [5.955, 0.704, 7.15], [2.094, 4.504, 10.502], [2.944, 3.843, 8.082], [10.771, 8.301, 7.734], [5.646, 5.036, 3.274], [0.635, 1.921, 9.606], [6.997, 9.689, 0.278], [5.125, 1.953, 9.651], [10.282, 3.188, 3.922], [5.671, 4.116, 8.281], [6.348, 0.178, 3.811], [6.477, 6.332, 5.786], [0.261, 1.253, 6.333], [6.846, 8.674, 3.084], [7.496, 3.023, 3.661], [7.1, 4.105, 0.478], [3.447, 8.366, 7.077], [8.691, 6.732, 7.459], [4.43, 9.908, 1.787], [7.97, 7.17, 10.317], [7.8, 1.448, 9.448], [9.412, 8.726, 1.807], [1.257, 6.179, 7.678], [2.347, 3.066, 5.083], [5.185, 2.958, 5.629], [8.378, 1.403, 6.347], [3.727, 5.399, 5.814], [10.42, 5.328, 10.335], [2.009, 9.883, 0.242], [8.224, 4.255, 8.918], [4.709, 9.708, 9.53], [5.561, 6.698, 8.223], [1.043, 0.833, 3.489], [1.177, 2.918, 1.823], [3.508, 10.909, 4.172], [9.337, 9.744, 5.873], [3.978, 7.797, 4.142], [2.944, 5.114, 3.094]], "Sn": [[4.67, 7.173, 6.056], [5.087, 9.579, 3.771], [0.155, 9.357, 0.882], [10.963, 10.34, 7.232], [6.764, 3.154, 9.775], [7.822, 0.218, 7.833], [10.48, 1.818, 2.387], [1.935, 4.633, 6.525], [4.136, 3.948, 4.266], [2.065, 0.908, 5.346], [7.235, 5.279, 7.484]], "Zn": [[8.971, 4.658, 0.596], [1.91, 0.48, 9.95]]}}, "run_times": ["melt and quench on the learned potential PET-MAD-S 1.6 (with VASP's single points, to correct its pressure), 6 runs (99 to 102 atoms): 3,508 to 5,777 s each on 16 vCPUs (Intel Xeon).", "r²SCAN+rVV10 relaxation in VASP, 6 runs (99 to 102 atoms): 1,243 to 4,781 s each on 16 vCPUs (AMD EPYC, Intel Xeon).", "r²SCAN response to a field in VASP, 4 runs (102 atoms): 2,762 to 3,437 s each on 16 vCPUs (AMD EPYC, Intel Xeon).", "r²SCAN+rVV10 force constants in VASP, 4 runs (102 atoms): 1,832 to 4,281 s each on 16 vCPUs (AMD EPYC).", "r²SCAN+rVV10 elastic constants in VASP, 6 runs (99 to 102 atoms): 2,782 to 4,178 s each on 16 vCPUs (AMD EPYC, Intel Xeon).", "HSE06 levels in VASP, 4 runs (102 atoms): 233 to 414 s each on 16 vCPUs (AMD EPYC, Intel Xeon).", "r²SCAN optical spectrum in VASP, 4 runs (102 atoms): 1,233 to 3,664 s each on 16 vCPUs (AMD EPYC)."]}